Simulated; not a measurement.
{"material": "amorphous SiO₂/largely crystalline HfO₂ with an oxide layer of Ac, at 10.9×10¹⁴ cations/cm²", "family": "thinner and thicker dipole layers between amorphous silica and largely crystalline hafnia", "design": {"dopant": "Ac", "codopant": null, "share": 50, "cations": 12}, "added_cations_1e14_per_cm2": {"Ac": 10.88}, "method": "Learned potentials made this structure. NEP89 quenched the two films, and PET-MAD relaxed them, and then, with every mass set to 25 u, melted the middle of the stack at 5000 K, held it at 3200 K for 4.5 ps, cooled it to 1400 K in 9 ps and then to 100 K, and relaxed it. r²SCAN at 500 eV (PAW, Γ point, dipole correction) then relaxed it for up to 12 steps, towards 0.12 eV/Å. Atoms tagged 0 stayed where the potentials put them, and those tagged 2 moved as one body. The undoped stacks' and crystalline oxides' values were calculated beforehand in the DFT code, with the same PAW files. A threshold shift is the vacuum step of a blank, which is the same stack with a layer of HfO₂, less this stack's. The blank's layer has as many cations as this one. What HSE06 adds to the blank is taken from a blank with eight. No cell was tested for whether bonds still join the silica to the hafnia.", "check_against_measurements": "At this dose the method failed its check. With La, Al and Y, mean shifts from the blank were 0.37 V off, where predicting no shift gives 0.29, though the three came out in the measured order. From the stack with no layer, which wasn't the check's zero, they were 0.20 V off. The measured values were interpolated or scaled from other doses, and the other elements and quantities are unchecked at this one. No measured shift was compared for Ac.", "limits": "There is no silicon channel, gate metal or fixed charge, and the layer was put at the interface by hand. The potentials have no explicit long-range electrostatics. PET-MAD's energies favour large dipoles more than r²SCAN's do, so it probably exaggerates differences between layers. The slab's free faces can set its gap. The melt's height is fixed by an assumed volume for each oxide, which the added thickness mostly repeats.", "note": "This is one small glass. Its step scatters from glass to glass by 0.6 to 1.2 V, depending on the layer, so only the mean of many is a prediction. A state's shares are as the DFT code divides it among the atoms, and another division would give other shares.", "zero_of_the_shifts": "The blank only adds HfO₂ to HfO₂, which should shift nothing, yet its vacuum step lies 0.41 ± 0.05 V from that of the stack with no layer, for an unknown cause. So the zero of these shifts is unsure by about that much, and those from the blank were mostly more negative than the measured ones.", "threshold_shift_of_all_cells_V": {"mean": -0.761, "standard_error": 0.081, "cells": 127, "mean_from_the_stack_with_no_layer": -0.349}, "r2SCAN": {"vacuum_step_hafnia_less_silica_eV": -0.718, "slab_gap_eV": 3.996, "highest_filled_state_shares": {"O": 0.89, "Si": 0.0, "Hf": 0.01, "Ac": 0.1}, "lowest_empty_state_shares": {"O": 0.65, "Si": 0.07, "Hf": 0.03, "Ac": 0.26}, "threshold_shift_V": -0.681, "largest_force_left_eV_per_angstrom": 0.101, "dopants": {"Ac": {"effective_coordination_number": 6.12, "oxygen_bond_angstrom": 2.575, "share_of_its_oxygens_on_Si": 0.56, "share_of_its_oxygens_on_Hf": 0.36}}, "Si_O_Si_bridges": 40, "oxygens_on_one_Si": 16, "O_O_bonds": 0}, "structure_from_the_learned_potentials": {"cell_angstrom": [10.5, 10.5, 32.0], "elements": "O Si O O O Si Si Si Si O O Si O O Si O O Si O O O Si O O O O O Si Si Si O O O O O Si O Si O Si O O O Si Si O O O Si Si O O Si O Si O O O O O O Si O O Si O O O O O O Si Hf O O Hf O Hf O Hf O O Hf O Hf O O O O O Hf Hf Hf O O Hf O O O Hf O Hf O Hf O O O O Hf Hf Hf Hf O Hf O O O Hf O O O O O Hf O Hf O O O O Hf O O O O Hf O O O O O Hf O O Ac O O O Ac O Ac Ac Ac Ac O Ac O O Ac Ac O Ac O O O O Ac O O O Ac O O O", "tags": "000101101000011110101101111000110100010111000001100111101000011001010111222211211122221111112221221122221111221112222112212122111112211121222211111111111111111111111111111111", "positions_angstrom": [[9.705, 2.914, 5.524], [5.353, 4.503, 6.935], [2.316, 9.972, 6.049], [3.69, 1.268, 12.47], [0.91, 6.389, 7.865], [8.606, 2.472, 15.958], [6.512, 4.6, 15.489], [0.956, 6.766, 6.266], [0.204, 8.075, 10.898], [6.154, 0.969, 8.131], [7.594, 1.298, 5.962], [10.492, 2.656, 8.675], [0.578, 3.699, 7.579], [7.206, 8.623, 10.359], [3.029, 1.538, 11.012], [6.327, 3.615, 10.956], [10.476, 9.651, 10.438], [9.18, 1.547, 6.301], [5.424, 10.332, 10.451], [6.654, 5.392, 6.556], [0.474, 4.667, 12.296], [1.742, 5.806, 17.602], [1.204, 1.643, 9.052], [2.218, 1.733, 16.338], [7.252, 5.853, 16.172], [2.293, 0.101, 10.618], [6.718, 4.189, 13.95], [7.882, 5.614, 7.561], [3.874, 9.891, 6.586], [2.011, 6.292, 9.05], [2.332, 5.176, 19.022], [6.789, 6.09, 10.409], [5.508, 2.968, 6.418], [2.718, 5.484, 14.427], [10.183, 0.298, 5.951], [0.75, 9.684, 6.514], [4.953, 0.424, 5.883], [7.832, 7.27, 9.837], [9.308, 1.839, 7.899], [1.075, 4.037, 10.942], [0.56, 8.026, 12.455], [2.052, 2.805, 11.382], [0.666, 5.363, 5.442], [6.073, 1.426, 6.565], [3.725, 6.947, 6.748], [9.153, 5.271, 6.717], [5.13, 4.514, 8.556], [1.992, 4.921, 9.911], [3.866, 6.015, 15.416], [10.303, 4.247, 6.258], [4.221, 5.457, 6.29], [10.253, 3.48, 10.078], [1.051, 0.009, 9.525], [0.411, 1.287, 13.686], [6.324, 4.589, 9.702], [3.804, 10.355, 8.15], [6.995, 10.05, 12.603], [2.442, 7.147, 5.812], [4.506, 8.368, 6.511], [0.769, 9.697, 8.148], [0.193, 8.203, 6.048], [6.176, 9.255, 11.443], [5.108, 8.358, 12.222], [7.91, 7.113, 8.212], [4.909, 0.551, 9.099], [1.484, 7.439, 10.108], [7.689, 4.542, 8.782], [4.1, 1.822, 9.812], [3.37, 6.848, 8.344], [4.687, 7.332, 14.999], [9.333, 7.139, 10.516], [9.442, 1.846, 13.769], [0.945, 6.568, 26.119], [0.936, 2.566, 24.551], [0.945, 5.091, 24.735], [4.443, 1.314, 26.131], [7.962, 9.853, 21.223], [2.659, 10.403, 20.088], [2.694, 5.418, 26.551], [1.097, 2.315, 22.521], [8.726, 1.672, 20.376], [6.622, 7.948, 20.31], [6.192, 3.977, 25.025], [6.195, 0.166, 26.558], [0.941, 1.311, 26.131], [7.941, 10.345, 24.737], [6.112, 9.169, 22.941], [4.45, 3.691, 20.883], [4.075, 6.313, 21.197], [0.694, 7.011, 17.826], [6.002, 5.12, 21.353], [4.572, 2.346, 22.442], [7.943, 6.567, 26.122], [4.439, 7.815, 24.544], [0.943, 10.346, 24.73], [9.782, 4.894, 21.133], [2.692, 2.608, 26.506], [7.938, 2.567, 24.546], [1.628, 8.679, 15.159], [9.845, 10.37, 20.745], [6.195, 7.857, 26.499], [7.942, 1.316, 26.13], [4.444, 10.342, 24.742], [2.693, 3.976, 25.03], [1.028, 9.126, 20.86], [3.224, 1.508, 19.094], [2.698, 3.761, 22.868], [6.315, 5.339, 19.333], [6.192, 9.229, 25.027], [9.692, 9.232, 25.016], [7.118, 9.687, 19.322], [2.685, 4.802, 21.048], [9.222, 8.081, 16.068], [4.443, 6.562, 26.126], [2.686, 7.86, 26.496], [9.685, 2.612, 26.507], [7.938, 7.817, 24.536], [0.908, 7.868, 22.417], [1.122, 6.003, 21.677], [9.694, 5.422, 26.549], [4.442, 5.091, 24.736], [9.799, 3.667, 22.834], [9.693, 7.862, 26.486], [4.592, 8.042, 22.365], [4.439, 2.563, 24.546], [2.691, 9.228, 25.022], [1.148, 4.631, 16.661], [6.268, 1.471, 21.988], [0.712, 0.567, 19.355], [9.701, 8.866, 22.833], [7.765, 8.087, 22.253], [9.694, 0.168, 26.547], [6.193, 5.416, 26.55], [9.04, 6.715, 21.308], [4.159, 9.122, 20.66], [8.106, 2.22, 22.316], [2.688, 0.165, 26.55], [9.485, 4.66, 19.174], [7.942, 5.094, 24.734], [0.945, 7.816, 24.533], [6.19, 2.608, 26.5], [9.691, 3.979, 25.03], [5.961, 3.83, 22.954], [2.699, 8.636, 22.91], [1.905, 3.067, 14.459], [6.41, 8.568, 17.729], [2.75, 1.22, 21.93], [9.042, 9.324, 18.906], [1.068, 2.736, 18.369], [2.943, 9.403, 18.246], [0.269, 6.831, 14.438], [8.51, 6.772, 18.198], [4.289, 0.596, 17.071], [6.088, 1.717, 12.952], [6.278, 0.849, 18.582], [7.084, 8.139, 14.759], [1.027, 3.484, 20.832], [4.892, 4.728, 15.787], [8.361, 4.798, 12.183], [0.55, 9.412, 17.118], [4.844, 0.144, 14.751], [4.624, 7.362, 18.82], [8.548, 2.291, 12.541], [9.265, 2.153, 17.356], [7.16, 3.222, 16.279], [9.597, 3.235, 14.846], [7.355, 2.993, 18.953], [3.136, 6.374, 16.89], [8.384, 1.177, 14.931], [7.824, 4.008, 21.254], [3.265, 9.31, 13.488], [10.014, 1.081, 22.421], [6.258, 6.647, 22.56], [8.477, 6.693, 13.564]]}, "structure_after_r2SCAN": {"cell_angstrom": [10.5, 10.5, 32.0], "elements": "O Si O O O Si Si Si Si O O Si O O Si O O Si O O O Si O O O O O Si Si Si O O O O O Si O Si O Si O O O Si Si O O O Si Si O O Si O Si O O O O O O Si O O Si O O O O O O Si Hf O O Hf O Hf O Hf O O Hf O Hf O O O O O Hf Hf Hf O O Hf O O O Hf O Hf O Hf O O O O Hf Hf Hf Hf O Hf O O O Hf O O O O O Hf O Hf O O O O Hf O O O O Hf O O O O O Hf O O Ac O O O Ac O Ac Ac Ac Ac O Ac O O Ac Ac O Ac O O O O Ac O O O Ac O O O", "tags": "000101101000011110101101111000110100010111000001100111101000011001010111222211211122221111112221221122221111221112222112212122111112211121222211111111111111111111111111111111", "positions_angstrom": [[9.705, 2.914, 5.524], [5.353, 4.503, 6.935], [2.316, 9.972, 6.049], [3.663, 1.315, 12.474], [0.91, 6.389, 7.865], [8.628, 2.363, 15.653], [6.549, 4.515, 15.287], [0.956, 6.766, 6.266], [0.221, 8.094, 10.889], [6.154, 0.969, 8.131], [7.594, 1.298, 5.962], [10.492, 2.656, 8.675], [0.578, 3.699, 7.579], [7.218, 8.684, 10.139], [3.042, 1.537, 11.002], [6.298, 3.603, 10.908], [10.473, 9.668, 10.427], [9.18, 1.547, 6.301], [5.418, 10.354, 10.461], [6.654, 5.392, 6.556], [0.522, 4.674, 12.253], [1.771, 5.761, 17.316], [1.204, 1.643, 9.052], [2.244, 1.608, 16.074], [7.333, 5.714, 16.005], [2.318, 0.096, 10.591], [6.712, 4.1, 13.748], [7.882, 5.614, 7.561], [3.874, 9.891, 6.586], [2.011, 6.292, 9.05], [2.35, 5.132, 18.743], [6.804, 6.109, 10.386], [5.508, 2.968, 6.418], [2.804, 5.418, 14.153], [10.183, 0.298, 5.951], [0.75, 9.684, 6.514], [4.953, 0.424, 5.883], [7.854, 7.279, 9.824], [9.308, 1.839, 7.899], [1.094, 4.047, 10.902], [0.668, 8.048, 12.408], [2.058, 2.806, 11.312], [0.666, 5.363, 5.442], [6.073, 1.426, 6.565], [3.725, 6.947, 6.748], [9.153, 5.271, 6.717], [5.13, 4.514, 8.556], [2.022, 4.919, 9.878], [3.928, 5.926, 15.172], [10.303, 4.247, 6.258], [4.221, 5.457, 6.29], [10.264, 3.514, 10.041], [1.053, 0.014, 9.531], [0.445, 1.216, 13.381], [6.32, 4.608, 9.702], [3.804, 10.355, 8.15], [7.154, 9.97, 12.447], [2.442, 7.147, 5.812], [4.506, 8.368, 6.511], [0.769, 9.697, 8.148], [0.193, 8.203, 6.048], [6.265, 9.222, 11.334], [5.253, 8.25, 12.075], [7.91, 7.113, 8.212], [4.909, 0.551, 9.099], [1.493, 7.462, 10.066], [7.689, 4.542, 8.782], [4.1, 1.822, 9.788], [3.37, 6.848, 8.344], [4.775, 7.228, 14.786], [9.353, 7.172, 10.496], [9.472, 1.745, 13.456], [1.006, 6.447, 25.815], [0.998, 2.445, 24.247], [1.006, 4.97, 24.431], [4.504, 1.193, 25.827], [8.029, 9.846, 21.001], [2.725, 10.346, 19.782], [2.756, 5.296, 26.247], [1.168, 2.238, 22.205], [8.816, 1.627, 20.075], [6.704, 7.93, 20.07], [6.254, 3.856, 24.721], [6.256, 0.045, 26.254], [1.003, 1.19, 25.827], [8.002, 10.223, 24.433], [6.172, 9.085, 22.664], [4.499, 3.629, 20.582], [4.128, 6.247, 20.914], [0.726, 6.966, 17.51], [6.048, 5.046, 21.066], [4.627, 2.277, 22.106], [8.005, 6.446, 25.818], [4.501, 7.694, 24.24], [1.004, 10.225, 24.426], [9.838, 4.815, 20.83], [2.753, 2.487, 26.202], [8.0, 2.446, 24.242], [1.754, 8.616, 14.999], [9.915, 10.286, 20.428], [6.257, 7.736, 26.195], [8.004, 1.194, 25.826], [4.505, 10.221, 24.438], [2.754, 3.854, 24.726], [1.091, 9.038, 20.573], [3.312, 1.459, 18.861], [2.756, 3.685, 22.583], [6.369, 5.309, 19.09], [6.254, 9.108, 24.723], [9.753, 9.111, 24.712], [7.138, 9.705, 19.099], [2.736, 4.737, 20.734], [9.247, 8.121, 15.886], [4.505, 6.441, 25.822], [2.748, 7.739, 26.192], [9.747, 2.49, 26.203], [8.0, 7.696, 24.232], [0.963, 7.784, 22.1], [1.184, 5.92, 21.402], [9.755, 5.301, 26.245], [4.504, 4.97, 24.432], [9.862, 3.575, 22.548], [9.755, 7.741, 26.182], [4.658, 7.972, 22.036], [4.501, 2.442, 24.242], [2.753, 9.107, 24.718], [1.186, 4.59, 16.36], [6.329, 1.429, 21.657], [0.801, 0.527, 19.115], [9.764, 8.759, 22.564], [7.823, 8.02, 21.928], [9.756, 0.046, 26.243], [6.255, 5.294, 26.246], [9.118, 6.65, 21.011], [4.253, 9.084, 20.387], [8.197, 2.11, 21.965], [2.75, 0.044, 26.246], [9.574, 4.595, 18.897], [8.004, 4.973, 24.43], [1.007, 7.695, 24.229], [6.251, 2.487, 26.196], [9.752, 3.858, 24.726], [5.989, 3.755, 22.675], [2.758, 8.536, 22.621], [1.956, 3.014, 14.166], [6.418, 8.626, 17.499], [2.817, 1.144, 21.675], [9.074, 9.348, 18.671], [1.135, 2.689, 18.055], [2.999, 9.346, 18.01], [0.277, 6.752, 14.376], [8.584, 6.799, 17.94], [4.394, 0.519, 16.81], [6.149, 1.64, 12.821], [6.339, 0.867, 18.362], [7.083, 8.244, 14.543], [1.092, 3.408, 20.536], [4.928, 4.629, 15.596], [8.396, 4.754, 12.106], [0.607, 9.498, 16.829], [5.065, -0.034, 14.529], [4.675, 7.302, 18.516], [8.58, 2.194, 12.233], [9.335, 2.051, 17.031], [7.16, 3.067, 16.001], [9.568, 3.159, 14.528], [7.451, 3.008, 18.627], [3.186, 6.3, 16.633], [8.419, 1.066, 14.63], [7.881, 3.937, 20.981], [3.299, 9.155, 13.292], [10.105, 0.99, 22.123], [6.333, 6.573, 22.265], [8.525, 6.679, 13.419]]}, "run_times": ["melt and quench of 2 cells with the learned potential PET-MAD, 64 runs (174 atoms): 2,699 to 5,147 s each on 4 vCPUs (AMD EPYC, Intel Xeon).", "r²SCAN relaxation, 128 runs (174 atoms): 419 to 4,135 s each on 16 vCPUs (AMD EPYC, Intel Xeon).", "a step, with no result as it stopped with an error, 8 runs: 7 to 9 s each on 16 vCPUs (AMD EPYC, Intel Xeon)."]}